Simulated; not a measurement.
{"formula": "Ca2CrTaO6", "space_group": "C2/m", "property": "relaxed structure and formation energy", "method": {"name": "r²SCAN+U (U = 1 eV on Cr)", "program": "dft", "known_error": "On oxides and halides with a U in our tests, it missed measured formation enthalpies by 0.03 eV per atom and volumes by 1% on average. Its competing phases and elements may have used any of our builds. Put on one zero, their energies agreed within 0.13 meV per atom in nine of ten, but about one magnetic run in fifty ended in another state."}, "notes": ["The values with spin–orbit coupling rest on a further run, with no atom moved and the spins started along c. All the others leave it out.", "The hull is built from a list of measured and predicted phases of these elements, in the same method. Most of those were relaxed by a learned potential and then loosely by DFT, which in a few left the potential's cell as it was.", "The energies of the metals with a U, and of O₂, F₂ and Cl₂, each have a shift that is fitted to measured formation enthalpies.", "A label such as O1 counts that element's sites, in the structure's order.", "The formation energy is relative to fcc Ca, Cr's fitted energy, bcc Ta and O₂'s fitted energy.", "Its gap is called direct or indirect in the zone of the magnetic cell, which is twice as large as the crystal's primitive cell and folds its bands.", "In our tests on oxides, the gap in r²SCAN with a U missed measured ones by 0.5 eV on average, and was about as often too wide as too narrow.", "r²SCAN+U can choose the wrong magnetic order, or give one to a crystal that really has none."], "caution": "Some of these results are doubtful; see the notes after them.", "structure": {"cell": {"a": 9.427, "b": 5.482, "c": 5.483, "beta": 125.36}, "sites": [["Ca", "4i", 0.2509, 0, 0.7659], ["Cr", "2a", 0, 0, 0], ["Ta", "2d", 0, 0.5, 0.5], ["O", "4i", 0.2507, 0, 0.3418], ["O", "8j", 0.0496, 0.2497, 0.7992]], "relaxed_in": "r²SCAN+U (U = 1 eV on Cr)", "before_relaxation": {"source": "a calculated one from the Alexandria database", "space_group": "C2/m", "cell": {"a": 9.541, "b": 5.556, "c": 5.539, "beta": 125.33}, "sites": [["Ca", "4i", 0.2507, 0, 0.7674], ["Cr", "2a", 0, 0, 0], ["Ta", "2d", 0, 0.5, 0.5], ["O", "4i", 0.252, 0, 0.3464], ["O", "8j", 0.0516, 0.2506, 0.8001]]}}, "values": {"formation_energy_eV_per_atom": -3.189, "energy_above_hull_meV_per_atom": 15, "band_gap_eV": 2.76, "gap_is_direct": false, "least_direct_gap_eV": 2.94, "density_g_per_cm3": 5.88, "volume_Å3_per_atom": 11.55, "magnetic_order": "antiferromagnetic", "kind_of_order_is_decided_in_this_method": true, "net_moment_μB_per_formula_unit": 0.0, "formation_energy_with_spin_orbit_eV_per_atom": -3.188, "band_gap_with_spin_orbit_eV": 2.74, "dimensions_of_bonding": 3, "is_polar": false, "nearest_neighbours_Å": {"Cr–O": 1.97, "Ta–O": 1.98, "Ca–O": 2.32}, "neighbours": {"Ca": "11 O (5 at 2.32 to 2.43 and 6 at 2.80 to 3.06 Å) [1 more O at 3.16 Å]", "Cr": "6 O (4 at 1.97 and 2 at 1.99 Å) [CrO₆ octahedron]", "Ta": "6 O at 1.98 Å [TaO₆ octahedron]", "O1": "1 Ta at 1.98 Å, 1 Cr at 1.99 Å (Ta–O–Cr 151°) and 3 Ca (1 at 2.32 and 2 at 2.80 Å)", "O2": "1 Cr at 1.97 Å, 1 Ta at 1.98 Å (Cr–O–Ta 158°) and 4 Ca (2 at 2.43, 1 at 3.04 and 1 at 3.06 Å)"}, "shortest_distances_of_other_pairs_Å": {"Ca–Cr": 3.28, "Ca–Ta": 3.28, "Ca–Ca": 3.76, "Cr–Ta": 3.84}, "lowest_mixture_of_other_formulas": [{"formula": "Ca4Ta2O9", "space_group": "P2_1/c", "share_of_atoms": 0.375, "formation_energy_eV_per_atom": -3.431, "structure_is_from": "the Materials Project"}, {"formula": "CaCr2O4", "space_group": "Pnma", "share_of_atoms": 0.35, "formation_energy_eV_per_atom": -2.708, "structure_is_from": "the Materials Project"}, {"formula": "Ca2Ta2O7", "space_group": "P2_1", "share_of_atoms": 0.275, "formation_energy_eV_per_atom": -3.422, "structure_is_by_analogy": true}], "energy_above_that_mixture_meV_per_atom": -13}, "notes_on_the_results": {"notes": ["A learned potential took the relaxation's first steps, and DFT finished it. Its relaxation looked for no distortion of lower symmetry, except any that an order of spins or orbitals brings. A separate calculation of its harmonic phonons, in the same method, gave an imaginary mode. That may mean that the crystal would distort at 0 K, but in a metal or a magnet it can also be only an error of that calculation. These values are for the structure as given.", "Through its 11 O, Ca shares faces with 4 Ca, 3 Cr and 3 Ta, edges with 2 Ca, 1 Cr and 1 Ta, and corners with 10 Ca. Through its 6 O, Cr shares faces with 6 Ca, edges with 2 Ca, and corners with 6 Ta. Through its 6 O, Ta shares faces with 6 Ca, edges with 2 Ca, and corners with 6 Cr.", "The crystal lies 15 meV per atom above another structure of this formula, one from the Materials Project in space group P2_1/c. That structure has a formation energy of −3.204 eV per atom and 11.5 Å³ per atom, and is listed with 20 atoms in its primitive cell. On its own mesh of k-points, that structure's gap is 2.8 eV in r²SCAN+U (a full calculation may find another magnetic order, and a gap that differs by about 1 eV).", "Occupations of the d shells' natural orbitals, out of 1 for each spin, with U = 1 eV on Cr: Cr, majority 0.98 × 3, 0.29 × 2 and minority 0.24 × 2, 0.10 × 3."]}, "run_times": {"relaxation_and_ground_state": ["The learned potential PET-OMat, first guess at the structure, which DFT may not use (10 atoms): 13 s on 4 vCPUs (AMD EPYC).", "r²SCAN+U single point, 11 runs: from 8 s (10 atoms, 60 k-points, spin-polarised, light settings) to 20 s (20 atoms, 32 k-points, spin-polarised, light settings) on 4 vCPUs (AMD EPYC), summing to 2.2 min.", "r²SCAN+U single point, 3 runs (spin-polarised): from 10 s (10 atoms, 7×7×7 k-mesh) to 18 s (20 atoms, 192 k-points) on 16 vCPUs (AMD EPYC), summing to 40 s.", "r²SCAN+U relaxation (10 atoms, 72 k-points, spin-polarised, 5 steps): 8 s on 16 vCPUs (AMD EPYC).", "r²SCAN+U single point with band energies, 3 runs (20 atoms, spin-polarised): from 11 s (36 k-points, bands at 13 k-points) to 45 s (192 k-points, bands at 146 k-points) on 16 vCPUs (AMD EPYC), summing to 80 s.", "r²SCAN+U+SOC single point with band energies (20 atoms, 36 k-points, bands at 13 k-points): 57 s on 16 vCPUs (Intel Xeon).", "Together these used 59 vCPU-minutes."]}}